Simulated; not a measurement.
{"formula": "La2Cu3ZnGa4", "space_group": "P-4m2", "property": "Bader charges", "method": {"name": "r²SCAN, with Bader's analysis of the density", "program": "our DFT code", "known_error": "In our tests on over 100 crystals, our DFT code's and VASP's mean charges of an element differed by 0.01 e in the median, and by about 0.3 e at most, in perchlorates, where our DFT code's match a calculation with all the electrons."}, "notes": ["Sites are numbered by element in the order of the structure's list, and are given only where an element's atoms differ by 0.05 e or more.", "A Bader charge is not an oxidation state: in a salt it's usually smaller, and in an alloy it also counts how the atoms share the space.", "Our own script averages the atoms' charges, and gives any maximum of the density on a bond between two like atoms of a non-metal or metalloid to those atoms.", "Electrons between the atoms, as in an electride, count as an atom's unless the density has a maximum there."], "values": {"mean_charges_e": {"La": 1.52, "Cu": -0.55, "Zn": -0.21, "Ga": -0.3}, "charges_of_unlike_sites_e": {"Cu1": -0.43, "Cu2": -0.62, "Ga1": -0.16, "Ga2": -0.16, "Ga3": -0.43}, "mean_basin_volumes_Å3": {"La": 22.1, "Cu": 17.0, "Zn": 16.7, "Ga": 18.5}}, "structure": {"cell": {"a": 4.264, "c": 10.222}, "sites": [["La", "2g", 0, 0.5, 0.25], ["Cu", "1a", 0, 0, 0], ["Cu", "2g", 0, 0.5, 0.6265], ["Zn", "1b", 0.5, 0.5, 0], ["Ga", "1c", 0.5, 0.5, 0.5], ["Ga", "1d", 0, 0, 0.5], ["Ga", "2g", 0, 0.5, 0.8667]], "relaxed_in": "r²SCAN", "starting_structure": "a calculated one from the Alexandria database"}, "ground_state": {"method": "r²SCAN", "program": "our DFT code", "energy_above_hull_meV_per_atom": 13, "magnetic_order": "none"}, "run_times": {"this_property": ["Our DFT code, r²SCAN single point with Bader charges (10 atoms, 486 k-points): 52 s on 4 vCPUs (AMD EPYC)."]}}